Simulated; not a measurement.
{"formula": "Ce7Ni3", "space_group": "P6_3mc", "property": "relaxed structure and ground state", "method": {"name": "r²SCAN+rVV10", "program": "dft", "in_general": "The crystal is relaxed with density functional theory in a plane-wave PAW code, using r²SCAN+rVV10, with spin. That is r²SCAN, a meta-GGA functional, with the nonlocal rVV10 term for dispersion forces. DFT starts from a learned potential's guess (PET-MAD or PET-OMat) where that lies near the starting structure, and from the starting structure too where the guess goes far. A few collinear magnetic orders are tried wherever a moment survives, and the relaxation keeps the starting symmetry unless such an order lowers it. All this is at 0 K, for perfectly ordered crystals, without zero-point energy, spin–orbit coupling or a Hubbard U."}, "notes": ["r²SCAN leaves the 4f electron of trivalent Ce at the Fermi level, which can make an insulator a metal. A partly filled 4f shell has several states in r²SCAN, and a calculation can end in one that is up to 0.1 eV per atom above the lowest."], "values": {"volume_Å3_per_atom": 22.53, "density_g_per_cm3": 8.53, "formation_energy_eV_per_atom": -0.097, "cohesive_energy_eV_per_atom": 4.61, "band_gap_eV": 0.0, "magnetic_order": "antiferromagnetic", "net_spin_moment_μB_per_formula_unit": 0.0, "largest_atomic_spin_moment_μB": 0.43}, "structure": {"cell": {"a": 9.372, "c": 5.924}, "sites": [["Ce", "2b", "1/3", "2/3", 0], ["Ce", "6c", 0.1303, 0.8697, 0.1732], ["Ce", "6c", 0.459, 0.541, 0.4414], ["Ni", "6c", 0.1859, 0.8141, 0.7137]], "relaxed_in": "r²SCAN+rVV10", "starting_structure": "a measured one from the Crystallography Open Database", "before_relaxation": {"space_group": "P6_3mc", "cell": {"a": 9.92, "c": 6.33}, "sites": [["Ce", "2b", "1/3", "2/3", 0], ["Ce", "6c", 0.125, 0.875, 0.2112], ["Ce", "6c", 0.4609, 0.5391, 0.5123], ["Ni", "6c", 0.1882, 0.8118, 0.7608]]}}, "measured": ["Measured at an unlisted temperature: a = 9.920 Å and c = 6.330 Å (Roof et al., Acta Crystallographica 14, 1084, 1961; COD 2310310). The relaxed volume is 16.5% smaller. In the measured cell, the relaxed fractional coordinates put every atom within 0.30 Å of its measured place."], "notes_on_the_results": {"notes": ["Relaxed Ce₇Ni₃: space group P6_3mc, 20 atoms in the primitive cell, 22.53 Å³ per atom, 8.53 g/cm³", "Neighbours: Ce1 has 3 Ni at 2.93 Å and 9 Ce (3 at 3.32, 3 at 3.39 and 3 at 3.45 Å). Ce2 has 4 Ni (2 at 2.69, 1 at 2.87 and 1 at 3.33 Å) and 11 Ce at 3.29 to 3.66 Å. Ce3 has 4 Ni (2 at 2.76 and 2 at 3.29 Å, the nearest two 97° apart) and 10 Ce at 3.25 to 3.61 Å. Ni has 9 Ce (6 at 2.69 to 2.93 and 3 at 3.29 to 3.33 Å).", "DFT ends in this structure both from the starting structure and from a learned potential's guess.", "Formation energy: −0.097 eV per atom, from fcc Ce (space group Fm-3m) and ferromagnetic fcc Ni (space group Fm-3m).", "Magnetism: undecided, since the lowest states are too close to rank with confidence. One has a net moment of 2.3 μB per formula unit, and the results here are for another, which is antiferromagnetic, with no net moment. Spins are opposed in half of the Ce3–Ce3 pairs at 3.25 Å and in half of the Ce2–Ce3 pairs at 3.29 Å. The moments within atomic spheres, whose radii are about 0.4 of each atom's shortest bond and so grow with it, are Ce1 ±0.21 and ±0.05; Ce2 ±0.35 and ±0.24; Ce3 ±0.43 and ±0.38; Ni ±0.03 μB. DFT often gives a metal weak moments that the real one lacks, so these may not be real.", "This is the lowest state found from 11 collinear starts. On the structure relaxed from parallel spins, rougher runs with fewer k-points give the states these energies in meV per magnetic atom, by the share of pairs that are opposed: this order (half of Ce3–Ce3 at 3.25 Å and half of Ce2–Ce3 at 3.29 Å), −0.2; parallel, 0; all of Ce3–Ce3 at 3.25 Å and all of Ce2–Ce3 at 3.29 Å, +0.8. With the full k-points, and relaxed only where that promised a gain, this state lies 0.3 meV per magnetic atom below parallel spins. Relaxing this order promised next to no gain, so its structure is the one to which the parallel start relaxed. The list leaves out further states, from +1.3 up. The atoms that count as magnetic here are 6/7 of the Ce.", "Band gap (r²SCAN+rVV10): none, so it is a metal. The density of states at the Fermi level, averaged over about 0.1 eV, is 1.93 per eV per atom."]}, "run_times": {"this_calculation": ["r²SCAN+rVV10 single point, 14 runs (spin-polarised): from 3.1 min to 37 min (both of those: 20 atoms, 96 k-points, light settings) on 16 vCPUs, summing to 3.6 h.", "r²SCAN+rVV10 single point (20 atoms, 96 k-points, light settings): 2.8 min on 4 vCPUs (AMD EPYC).", "r²SCAN+rVV10 single point (20 atoms, 96 k-points, spin-polarised, light settings): 6.9 min on 32 vCPUs (AMD EPYC).", "r²SCAN+rVV10 relaxation, 5 runs (20 atoms, spin-polarised): from 16 min (112 k-points, 9 steps) to 63 min (45 k-points, 7 steps) on 16 vCPUs, summing to 2.6 h.", "r²SCAN+rVV10 single point, with its SCF unconverged (20 atoms, 36 k-points, spin-polarised): 13 min on 4 vCPUs (AMD EPYC).", "r²SCAN+rVV10 relaxation, with its SCF unconverged, 3 runs (20 atoms, 45 k-points, spin-polarised): 6.3 to 10 min each on 16 vCPUs, summing to 24 min.", "r²SCAN+rVV10 single point with band energies (40 atoms, 135 k-points, bands at 66 k-points, spin-polarised): 62 min on 16 vCPUs (Intel Xeon).", "Together these used 127 vCPU-hours."]}}